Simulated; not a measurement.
{"formula": "C4H10Cl3N2O2U", "space_group": "P-1", "property": "relaxed structure and formation energy", "method": {"name": "r²SCAN+rVV10", "program": "dft", "known_error": "On molecular and organic crystals with hydrogen in our tests, none with a Hubbard U, it put 14 formation energies 0.1 eV per atom below their measured enthalpies, and made volumes 5% too small, on average. Its competing phases and elements may have used any of our builds. Put on one zero, their energies agreed within 0.13 meV per atom in nine of ten, but about one magnetic run in fifty ended in another state."}, "notes": ["The values with spin–orbit coupling rest on a further run, with no atom moved and the spins started along c. All the others leave it out. With Pa to Cm we haven't tested the coupling's effect on the formation energy against measurement, and it can differ much between functionals and between programs.", "The hull is built from a list of measured and predicted phases of these elements, in the same method. Most of those were relaxed by a learned potential and then loosely by DFT, which in a few left the potential's cell as it was.", "In our tests the cohesive energies of Th to Cm missed by up to 1 eV per atom.", "The formation energy leaves out zero-point energy, which matters with so much hydrogen.", "An organic compound can lie far above the hull and still keep, since its bonds change only over high barriers.", "The groups are judged by their atoms' distances, and leave out bonds to metals.", "A label such as N1 counts that element's sites, in the structure's order.", "Our list of phases has no other structure of this formula, so none was compared.", "A partly filled 5f shell has several states in r²SCAN, and a calculation can end in one that is up to 0.1 eV per atom above the lowest, with another gap and another ranking of the magnetic orders.", "The moments on uranium are the spins alone, without the orbital moment, which opposes the spin and is usually as large or larger. The real moments on uranium, and their order, may be quite different, or they may vanish.", "Uranium has no stable isotope, so this crystal is radioactive.", "Its gap is called direct or indirect in the zone of the magnetic cell, which is twice as large as the crystal's primitive cell and folds its bands. r²SCAN puts the filled 5f levels of uranium too high and the empty ones too low, so the real gap may be much wider than r²SCAN's.", "With spin–orbit coupling a gap in r²SCAN+rVV10 is usually too narrow, so it needn't be nearer the real one than the gap without.", "r²SCAN+rVV10 can choose the wrong magnetic order, or give one to a crystal that really has none."], "caution": "Some of these results are doubtful; see the notes after them.", "values": {"formation_energy_eV_per_atom": -0.743, "energy_above_hull_meV_per_atom": 238, "cohesive_energy_eV_per_atom": 4.35, "band_gap_eV": 1.44, "gap_is_direct": true, "least_direct_gap_eV": 1.44, "density_g_per_cm3": 2.77, "volume_Å3_per_atom": 12.6, "magnetic_order": "antiferromagnetic", "kind_of_order_is_decided_in_this_method": true, "net_moment_μB_per_formula_unit": 0.0, "formation_energy_with_spin_orbit_eV_per_atom": -0.736, "band_gap_with_spin_orbit_eV": 1.31, "covalent_groups_of_non_metals_per_formula_unit": {"C2H3N": 2, "H2O": 2}, "dimensions_of_bonding": 1, "is_polar": false, "nearest_neighbours_Å": {"H–O": 0.98, "H–C": 1.09, "N–C": 1.15, "H–Cl": 2.13, "U–O": 2.46}, "neighbours": {"N1": "1 C at 1.15 Å", "N2": "1 C at 1.15 Å and 1 U at 2.54 Å", "H1": "1 O at 0.99 Å, facing 1 N at 1.77 Å (O–H···N 174°)", "H2, H8 and H9": "1 O at 0.98 Å, facing 1 Cl at 2.13 to 2.18 Å (O–H···Cl 152 to 175°)", "H3, H4, H5, H6, H7 and H10": "1 C at 1.09 Å", "U": "2 O at 2.46 and 2.47 Å, 1 N at 2.54 Å and 5 Cl at 2.79 to 2.95 Å [UO₂NCl₅ triangular dodecahedron]", "C1 and C4": "1 N at 1.15 Å and 1 C at 1.44 Å (N–C–C 179°)", "C2 and C3": "3 H at 1.09 Å and 1 C at 1.44 Å", "O1 and O2": "2 H at 0.98 to 0.99 Å (104 to 107° apart) and 1 U at 2.46 to 2.47 Å", "Cl1 and Cl2": "1 H at 2.16 to 2.18 Å (bonded to another atom) and 2 U at 2.85 to 2.95 Å (U–Cl–U 105 to 106°)", "Cl3": "1 H at 2.13 Å (bonded to another atom) and 1 U at 2.79 Å"}, "lowest_mixture_of_other_formulas": [{"formula": "NH4Cl", "space_group": "P-43m", "share_of_atoms": 0.545, "formation_energy_eV_per_atom": -0.706, "structure_is_from": "the Materials Project"}, {"formula": "C", "share_of_atoms": 0.171}, {"formula": "UO2", "space_group": "Cmce", "share_of_atoms": 0.078, "formation_energy_eV_per_atom": -3.712, "structure_is_from": "our own calculations"}, {"formula": "UOCl2", "space_group": "Pbam", "share_of_atoms": 0.078, "formation_energy_eV_per_atom": -2.8, "structure_is_from": "the Materials Project"}, {"formula": "(H3O)Cl·2H2O", "space_group": "Cc", "share_of_atoms": 0.071, "formation_energy_eV_per_atom": -1.036, "structure_is_from": "the Materials Project"}, {"formula": "CH4", "space_group": "I-43m", "share_of_atoms": 0.057, "formation_energy_eV_per_atom": -0.258, "structure_is_from": "the Materials Project"}], "energy_above_that_mixture_meV_per_atom": 238}, "structure": {"cell": {"a": 6.954, "b": 8.619, "c": 10.305, "alpha": 110.54, "beta": 104.11, "gamma": 92.89}, "sites": [["N", "2i", 0.1465, 0.3073, 0.4594], ["N", "2i", 0.3558, 0.0459, 0.2051], ["H", "2i", 0.0949, 0.3416, 0.2955], ["H", "2i", 0.1307, 0.4896, 0.2431], ["H", "2i", 0.0911, 0.1048, 0.6502], ["H", "2i", 0.2505, 0.0017, 0.5446], ["H", "2i", 0.2654, 0.6776, 0.6721], ["H", "2i", 0.3899, 0.6378, 0.535], ["H", "2i", 0.3514, 0.1828, 0.7041], ["H", "2i", 0.4392, 0.1367, 0.9667], ["H", "2i", 0.4774, 0.3279, 0.0104], ["H", "2i", 0.4792, 0.5725, 0.6828], ["U", "2i", 0.1221, 0.7739, 0.043], ["C", "2i", 0.1802, 0.2262, 0.5281], ["C", "2i", 0.2203, 0.1225, 0.6119], ["C", "2i", 0.4112, 0.6696, 0.6503], ["C", "2i", 0.4604, 0.172, 0.2697], ["O", "2i", 0.0794, 0.3698, 0.2091], ["O", "2i", 0.4526, 0.7682, -0.0072], ["Cl", "2i", 0.1406, 0.9885, 0.8768], ["Cl", "2i", 0.213, 0.4359, 0.9491], ["Cl", "2i", 0.2627, 0.7435, 0.3091]], "relaxed_in": "r²SCAN+rVV10", "before_relaxation": {"source": "a calculated one from the Open Quantum Materials Database", "space_group": "P-1", "cell": {"a": 7.025, "b": 8.632, "c": 10.354, "alpha": 109.48, "beta": 104.46, "gamma": 93.11}, "sites": [["N", "2i", 0.1404, 0.3011, 0.4484], ["N", "2i", 0.3552, 0.0511, 0.2086], ["H", "2i", 0.0689, 0.3435, 0.2966], ["H", "2i", 0.0887, 0.4979, 0.2448], ["H", "2i", 0.1678, 0.1688, 0.6992], ["H", "2i", 0.2051, 0, 0.5535], ["H", "2i", 0.2764, 0.6675, 0.6891], ["H", "2i", 0.3648, 0.6481, 0.5375], ["H", "2i", 0.4065, 0.1631, 0.6641], ["H", "2i", 0.4345, 0.1301, 0.9514], ["H", "2i", 0.4768, 0.3235, 0.0031], ["H", "2i", 0.4882, 0.5654, 0.6693], ["U", "2i", 0.1216, 0.7748, 0.0448], ["C", "2i", 0.1863, 0.2258, 0.5228], ["C", "2i", 0.2444, 0.134, 0.6156], ["C", "2i", 0.41, 0.6668, 0.652], ["C", "2i", 0.4609, 0.1769, 0.2704], ["O", "2i", 0.0315, 0.3788, 0.2118], ["O", "2i", 0.4551, 0.7755, 0.0078], ["Cl", "2i", 0.1427, 0.9923, 0.8784], ["Cl", "2i", 0.2267, 0.4416, 0.9768], ["Cl", "2i", 0.228, 0.7462, 0.3157]]}}, "notes_on_the_results": {"notes": ["DFT reaches this structure both by itself and after a learned potential has taken the relaxation's first steps. No distortion of lower symmetry was looked for, except any that an order of spins or orbitals brings, so the crystal may be unstable against one.", "Through its 1 N, 2 O and 5 Cl, U shares edges with 2 U. That count leaves out C.", "The strongest bonds, judged by their lengths, form chains and separate C₂H₃N groups, and the shortest contact between those is N–H at 1.77 Å. Between atoms other than H it is N–O at 2.75 Å.", "The formation energy is relative to N₂ molecules, H₂ molecules, α-U, graphite, O₂ molecules and Cl₂ molecules.", "Its band edges weren't searched for again with spin–orbit coupling, so its gap with that may be too wide."]}, "run_times": {"relaxation_and_ground_state": ["The learned potential PET-OMat, first guess at the structure, which DFT may not use (44 atoms): 29 s on 4 vCPUs (AMD EPYC).", "r²SCAN+rVV10 single point, 23 runs: from 7 s (44 atoms, 16 k-points, light settings) to 35 s (88 atoms, 12 k-points, spin-polarised, light settings) on 16 vCPUs (AMD EPYC), summing to 7.8 min.", "r²SCAN+rVV10 relaxation, with its SCF unconverged, 2 runs (44 atoms, spin-polarised): 1.9 min (12 k-points) and 3.2 min (20 k-points) on 16 vCPUs (AMD EPYC).", "r²SCAN+rVV10 relaxation, unconverged (44 atoms, 20 k-points, spin-polarised, 30 steps): 30 min on 32 vCPUs (AMD EPYC).", "r²SCAN+rVV10 relaxation, 4 runs (spin-polarised): from 2.6 min (44 atoms, 16 k-points, 2 steps) to 21 min (88 atoms, 48 k-points, 4 steps) on 16 vCPUs, summing to 37 min.", "r²SCAN+rVV10 relaxation (44 atoms, 12 k-points, spin-polarised, 19 steps): 14 min on 32 vCPUs (AMD EPYC).", "r²SCAN+rVV10 single point with band energies, 3 runs (88 atoms, spin-polarised): from 41 s (8 k-points, bands at 12 k-points) to 2.5 min (48 k-points, bands at 61 k-points) on 16 vCPUs (AMD EPYC), summing to 5.2 min.", "r²SCAN+rVV10+SOC single point with band energies (88 atoms, 8 k-points, bands at 12 k-points): 2.2 min on 16 vCPUs (AMD EPYC).", "Together these used 38 vCPU-hours."]}}